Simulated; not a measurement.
{"formula": "RbK2GdCr2O8", "space_group": "C2", "property": "relaxed structure and formation energy", "method": {"name": "r²SCAN+U (U = 1 eV on Cr)", "program": "dft", "known_error": "On oxides and halides with a U in our tests, it missed measured formation enthalpies by 0.03 eV per atom and volumes by 1% on average. Its competing phases and elements may have used any of our builds. Put on one zero, their energies agreed within 0.13 meV per atom in nine of ten, but about one magnetic run in fifty ended in another state."}, "notes": ["A learned potential took the relaxation's first steps, and DFT finished it. No distortion of lower symmetry was looked for, except any that an order of spins or orbitals brings, so the crystal may be unstable against one.", "The hull is built from a list of measured and predicted phases of these elements, in the same method. Most of those were relaxed by a learned potential and then loosely by DFT, which in a few left the potential's cell as it was.", "The energies of the metals with a U, and of O₂, F₂ and Cl₂, each have a shift that is fitted to measured formation enthalpies.", "A label such as O1 counts that element's sites, in the structure's order.", "Our list of phases has no other structure of this formula, so none was compared.", "In our tests on oxides, the gap in r²SCAN with a U missed measured ones by 0.5 eV on average, and was about as often too wide as too narrow.", "r²SCAN+U can choose the wrong magnetic order, or give one to a crystal that really has none.", "With a U, an order of the d orbitals can distort a crystal far more than it really does."], "caution": "Some of these results are doubtful; see the notes after them.", "values": {"formation_energy_eV_per_atom": -2.358, "energy_above_hull_meV_per_atom": 73, "band_gap_eV": 0.59, "gap_is_direct": false, "least_direct_gap_eV": 0.62, "density_g_per_cm3": 3.96, "volume_Å3_per_atom": 16.57, "magnetic_order": "ferromagnetic", "kind_of_order_is_decided_in_this_method": false, "net_moment_μB_per_formula_unit": 9.0, "dimensions_of_bonding": 3, "is_polar": true, "nearest_neighbours_Å": {"Cr–O": 1.63, "Gd–O": 2.24, "K–O": 2.62, "Rb–O": 3.02}, "neighbours": {"Rb": "12 O at 3.02 to 3.74 Å", "K": "10 O (1 at 2.62 and 9 at 2.95 to 3.20 Å)", "Gd": "6 O (2 at 2.24, 2 at 2.27 and 2 at 2.31 Å) [GdO₆ octahedron]", "Cr": "4 O at 1.63 to 1.74 Å [CrO₄ tetrahedron, angles 105 to 118°]", "O1, O2 and O4": "1 Cr at 1.71 to 1.74 Å, 1 Gd at 2.24 to 2.31 Å, 3 K at 2.95 to 3.20 Å and 1 Rb at 3.02 to 3.10 Å", "O3": "1 Cr at 1.63 Å, 1 K at 2.62 Å and 3 Rb (1 at 3.15, 1 at 3.42 and 1 at 3.74 Å)"}, "shortest_distances_of_other_pairs_Å": {"K–Cr": 3.39, "K–Gd": 3.68, "Rb–Cr": 3.76, "Rb–Gd": 3.81, "Gd–Cr": 3.95}, "lowest_mixture_of_other_formulas": [{"formula": "K2CrO4", "space_group": "Pnma", "share_of_atoms": 0.35, "formation_energy_eV_per_atom": -2.085, "structure_is_from": "the Materials Project"}, {"formula": "Rb2CrO4", "space_group": "Pnma", "share_of_atoms": 0.25, "formation_energy_eV_per_atom": -2.085, "structure_is_from": "the Materials Project"}, {"formula": "GdCrO3", "space_group": "Pnma", "share_of_atoms": 0.214, "formation_energy_eV_per_atom": -3.168, "structure_is_from": "the Materials Project"}, {"formula": "K3CrO4", "space_group": "Pnma", "share_of_atoms": 0.114, "formation_energy_eV_per_atom": -2.002, "structure_is_from": "Alexandria"}, {"formula": "Gd2O3", "space_group": "Ia-3", "share_of_atoms": 0.071, "formation_energy_eV_per_atom": -3.81, "structure_is_from": "the Materials Project"}], "energy_above_that_mixture_meV_per_atom": 73}, "structure": {"cell": {"a": 10.264, "b": 5.935, "c": 7.618, "beta": 90.05}, "sites": [["Rb", "2a", 0, 0, 0], ["K", "4c", 0.1674, 0.5209, 0.3192], ["Gd", "2b", 0, 0.0199, 0.5], ["Cr", "4c", 0.1663, 0.5233, 0.7639], ["O", "4c", 0.0882, 0.2904, 0.6839], ["O", "4c", 0.0885, 0.7556, 0.6732], ["O", "4c", 0.1686, 0.5582, 0.976], ["O", "4c", 0.1792, 0.0247, 0.3252]], "relaxed_in": "r²SCAN+U (U = 1 eV on Cr)", "before_relaxation": {"source": "a calculated one from the Open Quantum Materials Database", "space_group": "P-3m1", "cell": {"a": 5.923, "c": 7.597}, "sites": [["Rb", "1a", 0, 0, 0], ["K", "2d", "1/3", "2/3", 0.3196], ["Gd", "1b", 0, 0, 0.5], ["Cr", "2d", "1/3", "2/3", 0.7646], ["O", "2d", "1/3", "2/3", 0.9831], ["O", "6i", 0.1764, 0.8236, 0.6772]]}}, "notes_on_the_results": {"notes": ["The crystal's relaxation began in space group P-3m1 with 14 atoms in the primitive cell, and didn't keep that symmetry.", "Through its 6 O, Gd shares corners with 6 Cr. Through its 4 O, Cr shares corners with 3 Gd. That count leaves out Rb and K.", "The formation energy is relative to bcc Rb, bcc K, ferromagnetic hcp Gd, Cr's fitted energy and O₂'s fitted energy.", "The magnetic order is undecided, since the lowest states are too close to rank with confidence.", "Occupations of the d shells' natural orbitals, out of 1 for each spin, with U = 1 eV on Cr: Cr, majority 0.95, 0.45, 0.43, 0.42, 0.37 and minority 0.39, 0.38, 0.36, 0.32, 0.26.", "The electrons with a U may settle in several states, and this is the lowest that a search found in this cell. The orbitals with a U have less symmetry than the starting structure, and the atoms were free to follow.", "The band gap is indirect, from the zone-boundary point k = (0.5, 0.5, −0.5) to a point near k = (0.54, 0, 0.02). Both edges of the gap belong to the majority spin. The least direct gap within one spin lies at the zone-boundary point k = (1, 0, 0). Here k is in the reciprocal axes of the conventional cell."]}, "run_times": {"relaxation_and_ground_state": ["The learned potential PET-OMat, first guess at the structure, which DFT may not use (14 atoms): 8 s on 4 vCPUs (Intel Xeon).", "r²SCAN+U single point, 13 runs (14 atoms, spin-polarised): from 12 s to 44 s (both of those: 48 k-points) on 4 vCPUs (Intel Xeon), summing to 6.8 min.", "r²SCAN+U single point, 12 runs (spin-polarised): from 12 s (14 atoms, 64 k-points, light settings) to 76 s (28 atoms, 98 k-points) on 16 vCPUs, summing to 6.7 min.", "r²SCAN+U search for the lowest filling of the orbitals, 3 runs (14 atoms, spin-polarised, light settings): from 54 s (16 k-points) to 9.3 min (18 k-points) on 4 vCPUs (Intel Xeon), summing to 14 min.", "r²SCAN+U relaxation, 2 runs (14 atoms, spin-polarised): 47 s (100 k-points, 9 steps) and 56 s (90 k-points, 7 steps) on 16 vCPUs (Intel Xeon).", "r²SCAN+U single point with band energies, 2 runs (14 atoms, 196 k-points, spin-polarised): 29 s (bands at 37 k-points) and 85 s (bands at 156 k-points) on 16 vCPUs.", "Together these used 4.1 vCPU-hours."]}}